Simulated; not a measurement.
{"formula": "SrAu2Zn", "space_group": "Pnma", "property": "Bader charges", "method": {"name": "r²SCAN, with Bader's analysis of the density", "program": "our DFT code", "known_error": "In our tests on over 100 crystals, our DFT code's and VASP's mean charges of an element differed by 0.01 e in the median, and by about 0.3 e at most, in perchlorates, where our DFT code's match a calculation with all the electrons."}, "notes": ["A Bader charge is not an oxidation state: in a salt it's usually smaller, and in an alloy it also counts how the atoms share the space.", "Our own script averages the atoms' charges, and gives any maximum of the density on a bond between two like atoms of a non-metal or metalloid to those atoms.", "Electrons between the atoms, as in an electride, count as an atom's unless the density has a maximum there.", "The values leave out spin–orbit coupling."], "structure": {"cell": {"a": 7.934, "b": 7.247, "c": 6.069}, "sites": [["Sr", "4c", 0.0283, 0.25, 0.1393], ["Au", "8d", 0.1741, 0.0565, 0.5862], ["Zn", "4c", 0.3707, 0.25, 0.8584]], "relaxed_in": "r²SCAN", "starting_structure": "a calculated one from the Alexandria database"}, "values": {"mean_charges_e": {"Sr": 1.42, "Au": -0.86, "Zn": 0.31}, "mean_basin_volumes_Å3": {"Sr": 18.6, "Au": 26.9, "Zn": 14.8}}, "ground_state": {"method": "r²SCAN", "program": "our DFT code", "energy_above_hull_meV_per_atom": 26, "magnetic_order": "none"}, "run_times": {"this_property": ["Our DFT code, r²SCAN single point with Bader charges (16 atoms, 240 k-points): 26 s on 16 vCPUs (Intel Xeon)."]}}